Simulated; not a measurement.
{"formula": "PbS", "space_group": "Fm-3m", "property": "the elastic constants, and the bulk, shear and Young's moduli", "method": {"name": "small strains, starting from the crystal as relaxed in PBEsol", "program": "our DFT code", "run_in": "PBEsol", "as_run": ["Our DFT code strained the relaxed crystal, in PBEsol."], "in_general": "The cell is strained slightly along each independent direction, its atoms are relaxed, and the elastic constants are read from the stresses, in the ground state's own method and magnetic order. The moduli are Hill's means for a dense polycrystal at 0 K. They say how a perfect crystal gives at first, and nothing of when it yields or breaks. Our DFT code, VASP or ABINIT gives the forces and stresses, and our own scripts fit the constants to them. Outside our DFT code they also relax the atoms, and they correct VASP's stress for its cutoff."}, "notes": ["Our DFT code strained the relaxed crystal, in PBEsol."], "caution": "Some of these results are doubtful; see the notes after them.", "values": {"bulk_modulus_in_GPa": 60, "shear_modulus_in_GPa": 33, "Young's_modulus_in_GPa": 84}, "structure": {"cell": {"a": 5.9}, "sites": [["Pb", "4a", 0, 0, 0], ["S", "4b", 0.5, 0.5, 0.5]], "relaxed_in": "PBEsol", "starting_structure": "a measured one from the Crystallography Open Database"}, "notes_on_the_results": {"notes": ["Elastic constants in GPa (atoms relaxed under strains of about 1%): C₁₁ = 149, C₁₂ = 15.7, C₄₄ = 19.6.", "A polycrystal, by Hill's mean: bulk modulus 60.3 GPa, shear modulus 32.9 GPa, Young's modulus 83.5 GPa, Poisson's ratio 0.27. The crystal is so anisotropic that the mean is only a rough guide, since Reuss's and Voigt's bounds put the shear modulus between 27.3 and 38.5 GPa."]}, "run_times": {"this_calculation": ["Our DFT code, PBEsol relaxation in a fixed cell for the elastic constants, 2 runs (2 atoms, 1,024 k-points, 1 step): 2 to 3 s each on 4 vCPUs (Intel Xeon)."]}}